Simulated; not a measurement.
{"material": "amorphous Mg₀.₈Ta₀.₂O₁.₃ on 4H-SiC", "family": "amorphous insulators on GaN and silicon carbide", "design": {"channel": "4H-SiC", "host": "Mg", "guest": "Ta", "share": 0.2, "nitrogen": 0}, "what": "one cell of amorphous Mg₀.₈Ta₀.₂O₁.₃", "formula": "Mg40Ta10O65", "method": "Quenched from the melt with the learned potential PET-MAD, which also gave the vibrations, and relaxed with its cell in r²SCAN (our DFT code). The gap with vibrations is from one snapshot, so its difference from the gap at rest is noisy. A gap is at Γ. It passes over one filled level for every 20 anions, and up to as many empty ones that are spread over fewer than ten atoms. The optical permittivity is from r²SCAN in VASP.", "check_against_measurements": {"summary": "Barriers for holes were compared with 18 photoemission values from three groups, mostly of simple oxides on GaN. A change of insulator within one group's values was 0.63 eV off, against 1.03 eV for predicting no change, but among the metal oxides alone it was hardly better than predicting no change. Barriers for electrons failed the same check (1.6 eV off, no better than no change), and oxynitrides, the interface's own dipole and the other properties are unchecked.", "properties": {"barrier for holes": {"bar": "missed, with an error in a change of 0.63 eV, where 0.5 was allowed and predicting no change gives 1.03", "least_change_taken_as_resolved": "0.65 eV"}}, "failed": {"barrier for electrons": "an error in a change of 1.63 eV, against a bar of 0.50 and 1.60 for predicting no change"}}, "known_limit": "Against 12 measured cases on GaN and SiC, ten of this method's conduction edges were within about 0.8 eV, as often high as low. MgO's was about 3 eV too low, and that of an oxide of Al and Ti 1.5 eV too high. So a change in the barrier for electrons between insulators was no better than predicting none.", "caveats": ["By our own rule, a cell is partly crystallised if its cations' strongest Bragg peak is over half a perfect crystal's. Glassy ones have 0.15 to 0.4 of it, and some lie between.", "The hybrid's gaps of these glasses can miss those of real films by about 2 eV either way. Silica's is 9.9 eV against a measured 8.9 (Afanas'ev and Stesmans, 2000), and MgO's barriers on GaN are 2.3 eV for holes and 0.1 for electrons, against a measured 1.2 and 2.8 (Supardan and colleagues, 2019)."], "quench_ps": 14.7, "partly_crystallised": false, "density_g_cm3": 4.414, "optical_permittivity_zz": 3.056, "gap_ev": {"r2scan": 3.987, "hse06": 5.001, "dielectric_dependent_pbe0": 6.467, "dielectric_dependent_pbe0_with_vibrations": 6.181}, "cations": {"Mg": {"anions_around": 4.525, "median_bond_angstrom": 2.015}, "Ta": {"anions_around": 5.4, "median_bond_angstrom": 1.941}}, "largest_force_left_ev_angstrom": 0.014, "structure_from_learned_potential": {"lattice_angstrom": [[11.3, 0.0, 0.0], [0.0, 11.3, 0.0], [0.0, 0.0, 11.3]], "sites_fractional": [["O", 0.5508, 0.7165, 0.7013], ["Mg", 0.04, 0.2912, 0.583], ["Mg", 0.3272, 0.4044, 0.1656], ["O", 0.0735, 0.1368, 0.2039], ["Ta", 0.6638, 0.7808, 0.0611], ["O", 0.5395, 0.5264, 0.5696], ["Ta", 0.669, 0.0427, 0.2706], ["Mg", 0.2198, 0.6268, 0.9333], ["O", 0.596, 0.516, 0.3281], ["O", 0.2863, 0.1561, 0.3918], ["O", 0.2031, 0.995, 0.9486], ["O", 0.0936, 0.7504, 0.9012], ["O", 0.7437, 0.8228, 0.6222], ["O", 0.3391, 0.8865, 0.4625], ["O", 0.5301, 0.9883, 0.5847], ["Mg", 0.3858, 0.668, 0.1377], ["Ta", 0.073, 0.8153, 0.7497], ["O", 0.6535, 0.1508, 0.1329], ["O", 0.6849, 0.9093, 0.3746], ["Mg", 0.1256, 0.5789, 0.2099], ["Mg", 0.8143, 0.206, 0.0937], ["Mg", 0.1799, 0.8593, 0.0582], ["Mg", 0.8152, 0.9141, 0.4889], ["Ta", 0.4641, 0.563, 0.4129], ["Mg", 0.9657, 0.0163, 0.1357], ["O", 0.9061, 0.3436, 0.1486], ["Mg", 0.452, 0.9394, 0.1376], ["Mg", 0.1745, 0.5031, 0.608], ["Mg", 0.362, 0.0242, 0.8809], ["Ta", 0.6708, 0.6761, 0.5932], ["O", 0.3151, 0.6009, 0.5459], ["O", 0.6423, 0.1666, 0.393], ["O", 0.9066, 0.0911, 0.9965], ["O", 0.0057, 0.7023, 0.6507], ["O", 0.9976, 0.4016, 0.8931], ["Mg", 0.3292, 0.2566, 0.6706], ["O", 0.6386, 0.9281, 0.1434], ["O", 0.2169, 0.4619, 0.0203], ["O", 0.1241, 0.9608, 0.3757], ["Mg", 0.8387, 0.4726, 0.5327], ["O", 0.2085, 0.3359, 0.5722], ["Mg", 0.2585, 0.7263, 0.4378], ["O", 0.1519, 0.5229, 0.7839], ["O", 0.2966, 0.0974, 0.7288], ["Mg", 0.8467, 0.9634, 0.9027], ["O", 0.7138, 0.3633, 0.494], ["O", 0.7314, 0.0336, 0.797], ["O", 0.0018, 0.1899, 0.7248], ["Mg", 0.9677, 0.6815, 0.4779], ["Mg", 0.5742, 0.3352, 0.3639], ["Mg", 0.9739, 0.538, 0.7606], ["Mg", 0.4729, 0.7551, 0.8761], ["O", 0.9757, 0.5694, 0.1105], ["O", 0.4432, 0.515, 0.0856], ["O", 0.8036, 0.2964, 0.9403], ["Mg", 0.199, 0.1275, 0.0754], ["O", 0.9784, 0.2611, 0.4165], ["Mg", 0.1365, 0.0869, 0.8049], ["Mg", 0.8695, 0.0833, 0.6876], ["O", 0.8994, 0.8115, 0.3854], ["O", 0.6898, 0.6792, 0.1847], ["Ta", 0.176, 0.3816, 0.8878], ["Ta", 0.2858, 0.0019, 0.3454], ["O", 0.5387, 0.2786, 0.9333], ["O", 0.8366, 0.0739, 0.2591], ["Mg", 0.4179, 0.6012, 0.6884], ["Mg", 0.0396, 0.3045, 0.2511], ["O", 0.6989, 0.2413, 0.6877], ["O", 0.477, 0.0027, 0.3015], ["O", 0.6335, 0.7049, 0.9158], ["O", 0.1787, 0.4125, 0.2673], ["O", 0.4891, 0.2883, 0.5992], ["Mg", 0.9537, 0.7213, 0.0212], ["O", 0.2225, 0.6916, 0.0984], ["Mg", 0.5849, 0.1443, 0.563], ["O", 0.4542, 0.9074, 0.8016], ["Mg", 0.6122, 0.9178, 0.7233], ["O", 0.8146, 0.8304, 0.0042], ["O", 0.9776, 0.9506, 0.7722], ["Mg", 0.8088, 0.2182, 0.4429], ["O", 0.798, 0.6248, 0.4714], ["O", 0.3734, 0.6168, 0.8539], ["O", 0.3314, 0.2429, 0.1031], ["Ta", 0.6175, 0.3854, 0.6506], ["O", 0.5751, 0.7187, 0.455], ["Mg", 0.7411, 0.7319, 0.3416], ["O", 0.4792, 0.7893, 0.0583], ["O", 0.278, 0.9591, 0.1816], ["Mg", 0.0027, 0.0906, 0.3729], ["O", 0.8778, 0.5929, 0.8955], ["Mg", 0.6015, 0.4939, 0.1548], ["O", 0.2123, 0.8563, 0.6829], ["O", 0.1358, 0.2213, 0.9284], ["O", 0.9948, 0.4648, 0.5969], ["O", 0.3768, 0.6672, 0.3145], ["O", 0.1075, 0.6774, 0.3668], ["Mg", 0.4436, 0.4583, 0.9146], ["Mg", 0.3632, 0.9504, 0.6503], ["Mg", 0.2545, 0.3269, 0.4057], ["Mg", 0.6843, 0.201, 0.8576], ["O", 0.4039, 0.4103, 0.3851], ["Mg", 0.9571, 0.2287, 0.8925], ["O", 0.7211, 0.493, 0.0321], ["O", 0.7457, 0.5346, 0.6772], ["Ta", 0.8821, 0.4558, 0.0199], ["O", 0.457, 0.06, 0.0196], ["O", 0.5356, 0.3292, 0.1965], ["Ta", 0.4969, 0.2144, 0.0752], ["Mg", 0.7068, 0.5609, 0.8612], ["Mg", 0.5195, 0.8911, 0.4403], ["O", 0.3246, 0.3567, 0.8154], ["O", 0.5725, 0.4555, 0.7944], ["Mg", 0.0426, 0.8246, 0.2974], ["O", 0.8675, 0.0708, 0.5171], ["O", 0.0229, 0.8549, 0.131]]}, "structure_after_r2scan": {"lattice_angstrom": [[11.247, -0.139, 0.198], [-0.139, 11.516, -0.141], [0.198, -0.141, 11.107]], "sites_fractional": [["O", 0.5404, 0.7147, 0.6985], ["Mg", 0.036, 0.2925, 0.5855], ["Mg", 0.3196, 0.4114, 0.1722], ["O", 0.0761, 0.1385, 0.2052], ["Ta", 0.665, 0.7785, 0.0581], ["O", 0.5318, 0.523, 0.569], ["Ta", 0.6652, 0.0428, 0.2673], ["Mg", 0.2158, 0.6247, 0.9357], ["O", 0.5981, 0.5112, 0.3344], ["O", 0.2931, 0.1565, 0.3924], ["O", 0.2013, 0.9971, 0.9497], ["O", 0.0956, 0.7494, 0.9053], ["O", 0.7412, 0.822, 0.6212], ["O", 0.3397, 0.8877, 0.4636], ["O", 0.5362, 0.9853, 0.5821], ["Mg", 0.3842, 0.6668, 0.1363], ["Ta", 0.0774, 0.8138, 0.7539], ["O", 0.6499, 0.144, 0.1282], ["O", 0.685, 0.9081, 0.3644], ["Mg", 0.1181, 0.581, 0.2165], ["Mg", 0.8127, 0.204, 0.0958], ["Mg", 0.1809, 0.8589, 0.0588], ["Mg", 0.8061, 0.9195, 0.485], ["Ta", 0.4595, 0.5616, 0.4114], ["Mg", 0.9668, 0.0183, 0.1348], ["O", 0.9026, 0.3446, 0.1509], ["Mg", 0.4546, 0.938, 0.1335], ["Mg", 0.1732, 0.5, 0.6017], ["Mg", 0.3639, 0.0275, 0.8808], ["Ta", 0.6669, 0.6754, 0.593], ["O", 0.3132, 0.6009, 0.5457], ["O", 0.642, 0.1658, 0.3938], ["O", 0.9112, 0.0925, 0.996], ["O", 0.007, 0.701, 0.6556], ["O", 0.0009, 0.4, 0.8944], ["Mg", 0.3292, 0.254, 0.6572], ["O", 0.6405, 0.9285, 0.1324], ["O", 0.2236, 0.4603, 0.0167], ["O", 0.1238, 0.9675, 0.3856], ["Mg", 0.8426, 0.4785, 0.529], ["O", 0.206, 0.3348, 0.5708], ["Mg", 0.2604, 0.7273, 0.4421], ["O", 0.1565, 0.523, 0.782], ["O", 0.3038, 0.0967, 0.7248], ["Mg", 0.8468, 0.9651, 0.9039], ["O", 0.7214, 0.3632, 0.497], ["O", 0.7389, 0.0363, 0.7954], ["O", 0.0083, 0.1862, 0.7242], ["Mg", 0.9641, 0.6958, 0.4819], ["Mg", 0.5665, 0.3319, 0.3751], ["Mg", 0.9801, 0.5382, 0.7625], ["Mg", 0.476, 0.7553, 0.8725], ["O", 0.9712, 0.5705, 0.1149], ["O", 0.4442, 0.5127, 0.0936], ["O", 0.8048, 0.2926, 0.9412], ["Mg", 0.2008, 0.1345, 0.0736], ["O", 0.9796, 0.2606, 0.4183], ["Mg", 0.1399, 0.0869, 0.8051], ["Mg", 0.8837, 0.0727, 0.6862], ["O", 0.8997, 0.8175, 0.3873], ["O", 0.6913, 0.6808, 0.1811], ["Ta", 0.1796, 0.3817, 0.8819], ["Ta", 0.2882, 0.0018, 0.3501], ["O", 0.5362, 0.2764, 0.9357], ["O", 0.8348, 0.0811, 0.2566], ["Mg", 0.4106, 0.595, 0.6919], ["Mg", 0.0339, 0.3039, 0.2501], ["O", 0.6726, 0.2399, 0.6896], ["O", 0.4809, 0.0029, 0.3008], ["O", 0.637, 0.7029, 0.9091], ["O", 0.1666, 0.4173, 0.2701], ["O", 0.4878, 0.2926, 0.5724], ["Mg", 0.952, 0.721, 0.0272], ["O", 0.2188, 0.6908, 0.1028], ["Mg", 0.5784, 0.1438, 0.5633], ["O", 0.4578, 0.909, 0.8051], ["Mg", 0.6167, 0.9234, 0.7217], ["O", 0.8194, 0.8285, 0.9985], ["O", 0.9852, 0.9487, 0.7706], ["Mg", 0.8084, 0.216, 0.44], ["O", 0.8008, 0.626, 0.468], ["O", 0.3745, 0.6165, 0.8625], ["O", 0.3303, 0.2502, 0.1144], ["Ta", 0.6141, 0.3868, 0.6467], ["O", 0.5784, 0.717, 0.4531], ["Mg", 0.7446, 0.7313, 0.3396], ["O", 0.4804, 0.7868, 0.0577], ["O", 0.2799, 0.9479, 0.1878], ["Mg", 0.0051, 0.0933, 0.3752], ["O", 0.8795, 0.5873, 0.8977], ["Mg", 0.6003, 0.489, 0.1597], ["O", 0.2202, 0.8487, 0.684], ["O", 0.1404, 0.2245, 0.927], ["O", 0.9936, 0.4614, 0.6006], ["O", 0.3818, 0.6693, 0.316], ["O", 0.1073, 0.6862, 0.3709], ["Mg", 0.4394, 0.4608, 0.9191], ["Mg", 0.3693, 0.9468, 0.6507], ["Mg", 0.2467, 0.3217, 0.3991], ["Mg", 0.6838, 0.201, 0.8574], ["O", 0.3899, 0.4168, 0.3682], ["Mg", 0.9601, 0.2285, 0.8938], ["O", 0.719, 0.4884, 0.0315], ["O", 0.7397, 0.5373, 0.6737], ["Ta", 0.8802, 0.4541, 0.0219], ["O", 0.4472, 0.0639, 0.0267], ["O", 0.5491, 0.3249, 0.2017], ["Ta", 0.4952, 0.2167, 0.0812], ["Mg", 0.7076, 0.5573, 0.8618], ["Mg", 0.5208, 0.8853, 0.4357], ["O", 0.3286, 0.3594, 0.8033], ["O", 0.5708, 0.4543, 0.7971], ["Mg", 0.0482, 0.8308, 0.3002], ["O", 0.867, 0.0721, 0.5154], ["O", 0.0217, 0.8589, 0.134]]}, "run_times": ["r²SCAN and HSE06 on the channel's crystal in our DFT code (8 atoms): 8 s on 16 vCPUs (Intel Xeon).", "melt, quench and vibrations of the glass with PET-MAD, 6 runs (115 atoms): 1,229 to 3,295 s each on 4 vCPUs (AMD EPYC, Intel Xeon).", "r²SCAN relaxation of the glass in our DFT code, 6 runs (115 atoms): 214 to 335 s each on 16 vCPUs (AMD EPYC, Intel Xeon).", "levels of the glass in our DFT code, once with HSE06 and twice with dielectric-dependent PBE0, 6 runs (115 atoms): 270 to 458 s each on 16 vCPUs (AMD EPYC, Intel Xeon).", "melt and quench of the insulator on the channel with PET-MAD, 10 runs (295 atoms): 1,020 to 1,898 s each on 16 vCPUs (AMD EPYC, Intel Xeon).", "r²SCAN relaxation of the stack in our DFT code, 10 runs (391 atoms): 221 to 541 s each on 16 vCPUs (Intel Xeon)."]}